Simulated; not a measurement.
{"title": "HF breaking the Ti–N back bond of (*N)₂TiF₂, on β-Si₃N₄(0001) with 6.0 NH₂ and 6.0 NH per nm² (after 1 HF)", "sort": "cleavage of a back bond", "process": "chemical etching, by neutral molecules or atoms in a vacuum, with no ions, light or solvent", "equation": "(*N)₂TiF₂ + HF(g) → (*N)TiF₃ + *NH", "notation": "A star marks an atom that is bound to the rest of the solid, a dot a dangling bond, and (g) one molecule or atom in the gas.", "surface": "β-Si₃N₄(0001) with 6.0 NH₂ and 6.0 NH per nm². Ti took the place of the reacting Si atom. On the reacting Ti atom, F took the place of NH₂. The surface had already been through (*N)₂(*NH)TiF + HF(g) → (*N)₂TiF₂···*NH₂. Each earlier step gave the lowest such product that a search found, whatever its barrier. The reacting atom also has a dative bond to *NH₂, which the step's equation leaves out.", "molecules": ["HF, hydrogen fluoride"], "series": [{"series": "A molecule breaks one of a surface atom's bonds (the proton's relay: none; the surface: β-Si₃N₄(0001) with 6.0 NH₂ and 6.0 NH per nm²; the site: 1; the bond: to *N (a back bond); the atom's end groups: F₂; the atom's bonds to the solid: 2; the earlier steps: 1 × HF; the reacting element: Ti)", "what_changes": "the etchant", "here": "HF"}, {"series": "A molecule breaks one of a surface atom's bonds (the etchant: HF; the surface: β-Si₃N₄(0001) with 6.0 NH₂ and 6.0 NH per nm²; the site: 1; the bond: to *N (a back bond); the atom's end groups: F₂; the atom's bonds to the solid: 2; the earlier steps: 1 × HF; the reacting element: Ti)", "what_changes": "the proton's relay", "here": "none"}, {"series": "A molecule breaks one of a surface atom's bonds (the etchant: HF; the proton's relay: none; the surface: β-Si₃N₄(0001) with 6.0 NH₂ and 6.0 NH per nm²; the site: 1; the bond: to *N (a back bond); the atom's end groups: F₂; the atom's bonds to the solid: 2; the earlier steps: 1 × HF)", "what_changes": "the reacting element", "here": "Ti"}, {"series": "A molecule breaks one of a surface atom's bonds (the etchant: HF; the proton's relay: none; the surface: β-Si₃N₄(0001) with 6.0 NH₂ and 6.0 NH per nm²; the site: 1; the atom's end groups at first: F; the reacting element: Ti; the kind of bond: one to the solid; the earlier steps' gas: HF)", "what_changes": "the number of earlier steps on that atom", "here": "1, (*N)₂TiF₂, bond to *N (a back bond)"}], "method": {"slab": "The slab was cut from the bulk crystal, with five atomic planes. Its lowest layers are held at the bulk's places, and their cut bonds are capped with H. Its top was annealed with the learned potential PET-MAD-S 1.6, and r²SCAN+rVV10 then chose among several forms. For this record DFT relaxed all but the 60 held atoms of the slab's 159 (TiSi₄₄N₆₈H₄₄F₂), in a periodic cell of 13.16 by 13.16 Å at 120° (1.50 nm²) that is 25 Å high. The cell's sides and the held atoms' places were set beforehand, with our DFT code, another plane-wave PAW code.", "dft": "Plane-wave PAW DFT in VASP 6.6.1, with a cutoff of 500 eV, the Γ point alone, Gaussian smearing of 0.01 eV and a dipole correction. Each gas is one molecule in a box, at the same cutoff. The PAW datasets are VASP's F_GW_new, H_GW, N_GW_new, Si and Ti_sv_GW, whose projectors are applied in real space on slabs. Structures were converged on r²SCAN+rVV10's own forces, to 0.03 eV/Å unless a doubt says otherwise, by our optimiser, in which a learned potential only chooses the next point. Each energy is then a single point from a fresh start, with its total moment held at a whole number. Where a closed shell on a slab had orbitals that polarise easily, or a narrow gap, a start with opposed moments was tried too, and a triplet if that won, if the gap was narrow or, in r²SCAN+rVV10, if one atom had filled and empty levels close together. A molecule with a small gap was tried at other total moments. Other methods began from r²SCAN+rVV10's moments, and on a slab kept an open shell's total. The lowest state is given, and that search can miss a lower one. The values in HSE06-D3(BJ), rev-vdW-DF2 and RPBE are such single points on r²SCAN+rVV10's structures, and not those methods' own minima or saddles. RPBE has no dispersion term, so can put a state that dispersion binds, as it does a large adsorbed molecule, far too high. Short launches in RPBE start each run, seed its spins, and print the charges of r²SCAN+rVV10's orbitals, which they then hold still. Their energies and forces, of which VASP can warn, aren't used. HSE06's exact exchange is on VASP's coarser grid (PRECFOCK = Fast), which by an estimate puts about 1% of such cases off by 0.02 to 0.05 eV, or over 10% of a small value.", "search": "Paths were searched with the potential PET-MAD (PET-MAD-S 1.6, learned from r²SCAN without spin), with D3(BJ) added. From 2 choices of reacting atoms it relaxed 157 poses with the bonds half made, tried to climb from 11 of them to saddles, and drove the bonds from 42 other starts, and found 26 paths, repeats included. One of the lowest paths was then tried in DFT. Each saddle has a negative curvature in DFT, and was followed down on both sides. A lower path, or another reaction altogether, may exist. Any barrier between the gas and the path's start wasn't searched for in DFT. Beside those counts, a second search from 23 new starts, with another learned potential, offered DFT no further path. The lowest product was also sought by a second search, from new starts. Adsorbed forms were then sought again, by 228 relaxations on PET-MAD, this time also keeping those in which a proton passes to a base. Some began on the nearby NH₂ groups, which was only tried for hydrogen halides. DFT relaxed 1 of the new forms, which gave the adsorbed complex.", "zero_point_terms": "They are harmonic, from the vibrations of 12 atoms at and around the reacting bonds, with all the others held. DFT's are from central differences of 0.03 Å, which soften the turning of an X–H, so that a free H₂'s or HF's reads up to about 200i cm⁻¹. "}, "known_errors": ["Where 17 saddles from the same search were set against experiments, mostly for small molecules on silicon and metals, r²SCAN+rVV10's energy from the gas was off by 0.38 eV on average (70% of their mean size), and too low in 16. Against seven measured activation energies of eliminations from silanes, halodisilanes and germanes in the gas, r²SCAN+rVV10 with zero-point terms was off by 0.18 eV on average (8%), and missed our mark on the changes between like reactions (0.28 eV off, or about 100% of their mean size). On those molecules ωB97M-V (7%) and CCSD(T) (5%) met our marks. The highest step of one atom's removal didn't predict the measured activation energies of eight whole etches of Si and SiO₂, and missed our mark. Three of those, all by halogens or their atoms, had a stage for which no path to a stable product was found, and the other five were off by 0.8 eV on average (about 80%). These checks, and any counts of repeated searches, are from calculations in our DFT code, another code. The quickest 26 of 28 steps that were searched afresh in both codes had the same sort of outcome, though in one a search found only a part of the path. Their r²SCAN+rVV10 barriers and other energies differed by a mean 0.018 eV (under 2%), and by at most 0.05 eV but for two reaction energies (0.13 and 0.28 eV), whose searches probably found different products. The other 2 weren't compared.", "In a random 44 steps with a whole barrier, a harder search from another seed moved that by a mean 0.04 eV (3%), and lowered no highest saddle by over 0.05 eV, but in two it found only a barrier 0.3 or 0.5 eV (5 or 48%) higher. Of eight with a partial or stray path, it lowered one by 1.05 eV (75% of those barriers' mean). Of 11 with no barrier, it gave a saddle in one. ", "Energies are electronic ones, extrapolated to no smearing, with no zero-point, thermal or entropy terms and no spin–orbit coupling. They hold for this slab and coverage, and the slab's size wasn't varied for this case.", "A lower adsorbed form may still lie nearby. ", "A surface that earlier steps prepared may not be in its lowest form. "], "doubts": ["The crystal's own narrow channels run straight through the slab, to its held back."], "reacting_bonds": {"mechanism_searched": "The reacting Ti atom gains F, and the N atom from which it parts gains H.", "site_and_mechanism": "directly", "bonds_to_form": ["Ti85–F160", "N94–H161"], "bonds_to_break": ["F160–H161", "Ti85–N94"]}, "outcome": "The path reached no stable product. The atoms had to be dragged into the product's bonding, and fell out of it when they were let go. Any saddle among the states only leads to an intermediate on the way. But a separate search did find a product that holds, to which no path is given.", "values": [{"quantity": "barrier", "definition": "The path reached no stable product, so the barrier is unknown.", "eV": null}, {"quantity": "adsorption energy", "definition": "The energy of the adsorbed complex less that of the reactants apart. It's negative where the gas binds, before it reacts. Only places near the reacting sites were searched.", "eV": {"r²SCAN+rVV10": -0.89, "HSE06-D3(BJ)": -0.82, "rev-vdW-DF2": -0.83, "RPBE": -0.56}, "agreement": "The slab's 3 methods with dispersion agree on the sign, and span 0.07 eV, or 8% of r²SCAN+rVV10's value. RPBE, without dispersion, has the same sign as r²SCAN+rVV10.", "zero_point_term_to_add_eV": {"r²SCAN+rVV10": 0.05}}, {"quantity": "reaction energy to the lowest product found", "definition": "The same equation's energy, to the lowest product of a separate search over sites and conformers, which a learned potential proposed and DFT relaxed. No path to that product was calculated. Its route or site: directly. In it N79 is bonded to H161, Si43 and Si67; Ti85 is bonded to F157, F160, F158, N94, N148 and N99; F160 is bonded to Ti85; H161 is bonded to N79. The lowest product also has Ti85–N148 formed, which its energy includes.", "eV": {"r²SCAN+rVV10": -1.65, "HSE06-D3(BJ)": -1.46, "rev-vdW-DF2": -1.52, "RPBE": -1.41}, "agreement": "The slab's 3 methods with dispersion agree on the sign, and span 0.19 eV, or 12% of r²SCAN+rVV10's value. RPBE, without dispersion, has the same sign as r²SCAN+rVV10."}], "notes": ["No rate is given, since the barrier or the vibrations that were calculated don't support one."], "states": {"about": "All of these are r²SCAN+rVV10's, unless a key names another method. An atom's number is its place in the cell, and a bonded neighbour is any atom within about 1.3 times the sum of the covalent radii, which at a saddle can be a mere contact. Energies count from the surface before the step, with any arriving gas far away. An imaginary wavenumber is from DFT's curvature along a direction that the optimiser's model gave, so its size is roughly a lower limit. Stiff vibrations are the harmonic ones above 1300 cm⁻¹, of the atoms around the reacting bonds alone. A slab's gap and edges are those of the whole thin slab at its k-points, surface states and underside included, so they aren't the material's own. Where a molecule has no bound empty level, its LUMO is a state of its box. The dipole is the whole cell's, and is positive where its positive end is on top. Bader's charges are from VASP's smooth valence density, in basins that critic2 found, and in tests lay up to 0.23 e from those of our DFT code (about 6% of Si's, and 10% of H's). ", "in_order": [{"state": "the surface before the step", "is": "a minimum", "lengths_Å": {"Ti85–N94": 1.96}, "stiff_vibrations_per_cm": [1633, 3184, 3283], "bonded_neighbours_Å": {"Ti85": "F157 1.85, F158 1.89, N79 1.93, N94 1.96, N99 2.13", "N94": "Si91 1.73, Si88 1.74, Ti85 1.96"}, "bader_charges_e": {"Ti85": 2.25, "N94": -2.05}, "gap_eV": {"r²SCAN+rVV10": 2.51, "HSE06-D3(BJ)": 3.66}, "band_edges_from_the_vacuum_eV": {"r²SCAN+rVV10": {"highest_filled": -4.66, "lowest_empty": -2.15}, "HSE06-D3(BJ)": {"highest_filled": -5.26, "lowest_empty": -1.59}}, "dipole_e_Å": 0.41}, {"state": "the arriving gas", "is": "a molecule of HF", "lengths_Å": {"F160–H161": 0.92}, "stiff_vibrations_per_cm": [4055], "bonded_neighbours_Å": {"F160": "H161 0.92", "H161": "F160 0.92"}, "bader_charges_e": {"F160": -0.77, "H161": 0.77}, "homo_lumo_gap_eV": {"r²SCAN+rVV10": 9.72, "HSE06-D3(BJ)": 10.73}}, {"state": "the adsorbed complex", "is": "a minimum off the path, the lowest that was found with the gas whole, which may lie at another site", "energy_eV": -0.89, "lengths_Å": {"F160–H161": 1.03, "H161–N149": 1.46, "H161–Si92": 2.51}, "stiff_vibrations_per_cm": [1633, 2082, 3133, 3168], "bonded_neighbours_Å": {"Si92": "N105 1.70, N95 1.71, N77 1.72, N149 1.76", "N149": "H152 1.01, H155 1.02, Si92 1.76", "F160": "H161 1.03", "H161": "F160 1.03"}, "bader_charges_e": {"Si92": 3.1, "N149": -1.62, "F160": -0.81, "H161": 0.69, "sum over the atoms from the gas": -0.12}, "gap_eV": {"r²SCAN+rVV10": 2.45, "HSE06-D3(BJ)": 3.61}, "dipole_e_Å": 0.04}, {"state": "the path's start", "is": "a minimum", "energy_eV": -0.55, "lengths_Å": {"Ti85–F160": 3.37, "N94–H161": 1.66, "F160–H161": 0.98, "Ti85–N94": 2.04}}, {"state": "the saddle", "is": "a saddle", "energy_eV": -0.4, "lengths_Å": {"Ti85–F160": 2.51, "N94–H161": 1.39, "F160–H161": 1.08, "Ti85–N94": 2.12}, "angles_deg": {"H161–F160–Ti85": 62, "N94–Ti85–F160": 62, "F160–H161–N94": 159, "Ti85–N94–H161": 75}, "stiff_vibrations_per_cm": [1597, 1635, 3163, 3173], "bonded_neighbours_Å": {"Ti85": "F157 1.83, F158 1.85, F160 2.51, N79 1.92, N99 2.12, N94 2.12", "N94": "Si91 1.75, Si88 1.76, Ti85 2.12", "F160": "H161 1.08, Ti85 2.51", "H161": "F160 1.08"}, "bader_charges_e": {"Ti85": 2.29, "N94": -2.06, "F160": -0.78, "H161": 0.64, "sum over the atoms from the gas": -0.15}, "gap_eV": {"r²SCAN+rVV10": 2.35, "HSE06-D3(BJ)": 3.49}, "dipole_e_Å": 0.16}, {"state": "intermediate 1", "is": "a minimum", "energy_eV": -1.01, "lengths_Å": {"Ti85–F160": 1.93, "N94–H161": 1.03, "F160–H161": 1.85, "Ti85–N94": 2.46}, "stiff_vibrations_per_cm": [1618, 3165, 3327, 3335], "bonded_neighbours_Å": {"Ti85": "F158 1.81, F157 1.84, F160 1.93, N79 2.01, N99 2.12, N94 2.46", "N94": "H161 1.03, Si88 1.77, Si91 1.77, Ti85 2.46", "F160": "Ti85 1.93", "H161": "N94 1.03"}, "bader_charges_e": {"Ti85": 2.34, "N94": -1.97, "F160": -0.73, "H161": 0.48, "sum over the atoms from the gas": -0.25}, "gap_eV": {"r²SCAN+rVV10": 2.54, "HSE06-D3(BJ)": 3.72}, "dipole_e_Å": 0.28}, {"state": "the path's end", "is": "no minimum, but the point to which the atoms were dragged", "energy_eV": -0.98, "lengths_Å": {"Ti85–F160": 1.91, "N94–H161": 1.02, "F160–H161": 1.94, "Ti85–N94": 2.7}}]}, "structures": {"about": "Positions in Å of the reacting groups and the atoms that hold them, with the vacuum along +z. The minima and saddles are r²SCAN+rVV10's. The slab is periodic in its plane, so two bonded atoms may be printed a cell apart.", "the path's start": "N79 1.93 1.32 11.55; Ti85 1.63 1.78 13.38; Si88 3.88 4.01 13.05; Si91 1.16 5.14 13.04; N94 2.16 3.74 13.35; N99 -0.31 2.54 13.03; F157 2.95 1.34 14.59; F158 0.55 0.74 14.50; F160 2.13 3.87 15.99; H161 2.17 3.77 15.01", "the saddle": "N79 1.91 1.31 11.57; Ti85 1.58 1.71 13.41; Si88 3.88 4.01 13.04; Si91 1.16 5.15 13.03; N94 2.17 3.75 13.31; N99 -0.33 2.54 13.05; F157 2.98 1.17 14.48; F158 0.49 0.57 14.37; F160 1.48 3.06 15.53; H161 1.91 3.52 14.65"}, "run_times": ["r²SCAN+rVV10 relaxation in VASP, with the learned potential PET-MAD choosing the steps (157 atoms): 768 s on 16 vCPUs (AMD EPYC).", "r²SCAN+rVV10 single point in VASP, after a rough start in RPBE, 16 runs (157 to 161 atoms): 644 to 1,274 s each on 32 vCPUs (AMD EPYC, Intel Xeon).", "search for the lowest product with the learned potential PET-MAD and D3(BJ), 4 runs (159 to 161 atoms): 357 to 1,112 s each on 16 vCPUs (AMD EPYC, Intel Xeon).", "r²SCAN+rVV10 relaxation in VASP, with the learned potential PET-MAD choosing the steps, 12 runs (157 to 161 atoms): 304 to 964 s each on 32 vCPUs (AMD EPYC, Intel Xeon).", "r²SCAN+rVV10 relaxation of a molecule in VASP, with the learned potential PET-MAD choosing the steps (2 atoms): 112 s on 8 vCPUs (AMD EPYC).", "r²SCAN+rVV10 single point of a molecule in VASP, after a rough start in RPBE (2 atoms): 94 s on 8 vCPUs (AMD EPYC).", "relaxations with the learned potential PET-MAD and D3(BJ) (159 atoms): 843 s on 8 vCPUs (AMD EPYC).", "search for the step's paths with the learned potential PET-MAD and D3(BJ) (161 atoms): 15,419 s on 16 vCPUs (AMD EPYC).", "starts for a second search with the learned potential PET-MAD and D3(BJ) (161 atoms): 389 s on 8 vCPUs (AMD EPYC).", "searches for saddles and their ends with a learned potential, and not DFT (161 atoms): 61 s on one shared H100.", "r²SCAN+rVV10 search for saddles and their ends in VASP, with the learned potential PET-MAD choosing the steps (161 atoms): 10,436 s on 32 vCPUs (AMD EPYC).", "first guesses at the step's saddles with the learned potential PET-MAD and D3(BJ) (161 atoms): 607 s on 16 vCPUs (AMD EPYC).", "relaxations with a learned potential, and not DFT (161 atoms): 67 s on one shared H100.", "checks of the proposed structures with the learned potential PET-MAD and D3(BJ) (161 atoms): 41 s on 8 vCPUs (AMD EPYC).", "rev-vdW-DF2 single point in VASP, after a rough start in RPBE, 6 runs (159 to 161 atoms): 716 to 1,045 s each on 16 vCPUs (AMD EPYC, Intel Xeon).", "RPBE single point in VASP, after a rough start in RPBE, 6 runs (159 to 161 atoms): 495 to 782 s each on 16 vCPUs (AMD EPYC, Intel Xeon).", "HSE06-D3(BJ) single point in VASP, after a rough start in RPBE, 6 runs (159 to 161 atoms): 1,898 to 10,447 s each on 32 vCPUs (AMD EPYC, Intel Xeon).", "rev-vdW-DF2 single point of a molecule in VASP, after a rough start in RPBE (2 atoms): 34 s on 8 vCPUs (AMD EPYC).", "RPBE single point of a molecule in VASP, after a rough start in RPBE (2 atoms): 20 s on 8 vCPUs (AMD EPYC).", "HSE06-D3(BJ) single point of a molecule in VASP, after a rough start in RPBE (2 atoms): 30 s on 8 vCPUs (AMD EPYC).", "r²SCAN+rVV10 force constants by finite differences in VASP, 5 runs (159 to 161 atoms): 5,469 to 10,029 s each on 32 vCPUs (AMD EPYC).", "r²SCAN+rVV10 force constants by finite differences in VASP (2 atoms): 263 s on 8 vCPUs (AMD EPYC).", "search for adsorbed complexes with the learned potential PET-MAD and D3(BJ), 2 runs (161 atoms): 899 to 958 s each on 16 vCPUs (AMD EPYC)."]}